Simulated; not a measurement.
{"formula": "HgCd4O5", "space_group": "C2/m", "property": "Seebeck coefficient against doping and temperature", "of": {"carriers": "electrons"}, "method": {"name": "Boltzmann equation at a constant relaxation time, on HSE06's bands with spin–orbit coupling, as our own script fitted them to its levels and r²SCAN's", "program": "The DFT code and BoltzTraP2 26.3.1", "known_error": "In our tests on five undoped semimetals at 300 K, it had the wrong sign in two, and missed the measured coefficients by 8 to 79 μV/K, while it gave another, Fe₂VAl, a false gap of about 1 eV. In later tests with the DFT code on ScAs and WSi₂, whose bands overlap by over 1 eV, it had the right signs, and missed their small coefficients by up to 7 μV/K. Our only test on a doped crystal whose bands overlap by over 0.1 eV in r²SCAN was Cu₃SbSe₄, which is really a semiconductor, and there it missed measured coefficients by up to 370 μV/K."}, "notes": ["BoltzTraP2 interpolated the bands from 615 k-points that symmetry leaves distinct, and misses further points near the edges by about 4 meV.", "The undoped values hang on the gap, and the coefficient above all on the assumption that electrons and holes have the same relaxation time.", "Each mass is that of one parabolic band with as many electrons and the same conductivity or Seebeck coefficient. Those are of the electrons alone, and count the undoped crystal's own among them.", "The values without an axis are for grains of all orientations side by side. In so low a symmetry the axes are the conductivity's principal ones, which are found anew at each doping and temperature.", "While one sign of carrier conducts, the coefficient depends on how the relaxation time changes with energy, and not on its length. The second set of values has scattering in proportion to the density of states, which in doped crystals missed measurements by more, nearly always falling short, and sometimes had the wrong sign.", "Doping only moves the Fermi level in the static crystal's bands, which is crude at 10²¹ per cm³. Phonon drag and polarons are left out, and whether the crystal can be so doped or so heated isn't calculated."], "caution": "Some of these results are doubtful; see the notes after them.", "structure": {"cell": {"a": 11.124, "b": 3.349, "c": 8.218, "beta": 119.73}, "sites": [["Hg", "2a", 0, 0, 0], ["Cd", "4i", 0.2022, 0, 0.7983], ["Cd", "4i", 0.4023, 0, 0.6011], ["O", "2c", 0, 0, 0.5], ["O", "4i", 0.2018, 0, 0.3059], ["O", "4i", 0.3947, 0, 0.1059]], "relaxed_in": "r²SCAN", "starting_structure": "a calculated one from the Alexandria database"}, "values": {"seebeck_coefficient_microvolt_per_K": null}, "ground_state": {"method": "r²SCAN", "program": "dft", "energy_above_hull_meV_per_atom": 47, "magnetic_order": "none"}, "notes_on_the_results": {"notes": ["The fit to HSE06's levels misses by more than our check allows. So the figures are only a guide, and aren't counted as this crystal's values.", "The bands are r²SCAN's, corrected by a fit to HSE06's own levels at 66 k-points. Near the edges the fit misses a point that is left out of it by about 32 meV, on average.", "The bands have a gap of 0.28 eV, against an overlap of 0.32 eV in r²SCAN with spin–orbit coupling. HSE06 was made self-consistent on a thin k-mesh, which can widen a narrow gap by about 0.05 eV.", "Within 0.3 eV of their bottom, the conduction bands have minima at Γ (one valley). Near the conduction band's bottom the fit misses one of HSE06's own levels by 35 meV, so a valley there may be only the fit's, and the electrons' masses and coefficients may be well off.", "If the real crystal has a gap, even HSE06 may leave it too narrow or closed, since the structure was relaxed without one, which can move the bonds that set it.", "The undoped crystal's own electrons and holes change the coefficient by 10 μV/K or more up to 10¹⁹ per cm³ at 600 K and up to 10¹⁹ at 900 K, and the second set's often at heavier doping and lower temperature too. Those values hang on the gap, and on giving electrons and holes the same relaxation time.", "A null Seebeck coefficient at one doping is where the Fermi level would lie over 0.5 eV beyond the gap, which wasn't calculated.", "The highest power factor is sought among the dopings of 10¹⁷ to 10²¹ per cm³ that give the coefficient the carriers' own sign, and leave the Fermi level within 0.5 eV of the gap. At 900 K its coefficient is under 100 μV/K in size, so the carriers' own conduction of heat would leave a poor thermoelectric.", "The remaining notes are on the crystal's structure and ground state.", "The ground state's bands, in r²SCAN, touch or overlap only slightly, and that functional can close a real gap.", "Spin–orbit coupling takes the ground state's density of states at the Fermi level from 0.05 to 0.03 per eV per atom."]}, "run_times": {"this_property": ["r²SCAN+SOC single point with band energies, 11 runs (10 atoms, 400 k-points): from 23 s (bands at 12 k-points) to 39 s (bands at 99 k-points) on 16 vCPUs (AMD EPYC), summing to 5.7 min.", "Gaussian-process model of a hybrid's correction to the bands, 5 runs: 2 to 3 s each on 4 vCPUs (AMD EPYC), summing to 12 s.", "HSE06+SOC single point with band energies, 4 runs (10 atoms, 30 k-points, light settings): from 59 s (bands at 18 k-points) to 62 s (bands at 12 k-points) on 16 vCPUs (AMD EPYC), summing to 4.0 min.", "BoltzTraP2, band interpolation and Boltzmann transport (10 atoms, 9 bands, 615 irreducible k-points): 8 s on 4 vCPUs (AMD EPYC).", "BoltzTraP2, band interpolation and search for valleys (10 atoms, 9 bands, 615 irreducible k-points): 7 s on 4 vCPUs (AMD EPYC).", "Together these used 2.6 vCPU-hours."]}}